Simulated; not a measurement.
{"formula": "K2ZnCl4", "space_group": "Pnma", "property": "orbital make-up of the electronic states", "method": {"name": "r²SCAN+rVV10, with Löwdin's projections of the states", "program": "our DFT code", "known_error": "In our tests on 61 crystals, our DFT code and VASP agreed within 0.05 eV on a centre and 1 point on a share nine times in ten, but another choice of orbitals often changes a share by 10 to 60% of itself, and typically moves a centre by 0.1 eV, or by 0.3 for an early metal's d and 0.7 for a metal's p."}, "notes": ["Our DFT code projects the states on free atoms' orbitals, made orthogonal by Löwdin's method, and our own script averages over energy, so counts and shares are approximate.", "A shell's centre is the mean energy of the middle 80% of its filled states, over all its element's atoms, and its marks are the means around their 10% and 90% points. Its count includes its share of the bonds, so a formally empty shell has one too.", "In our tests against measurement (in arXiv:1505.05245 and arXiv:2007.11150), r²SCAN put the d states of Zn and Cd 1.6 to 3.2 eV too high.", "Energies are from the valence-band top, and states are counted down to −17 eV. A shell may have gaps between its marks, so its centre is a mean and needn't be a level. Weight in a distant band can pull a mark far out, and the centre too.", "The shares of the highest filled and the lowest empty state are means over any states that are degenerate with them. Those within 0.3 eV can differ, since a flatter band nearby can outweigh that state.", "The remaining notes are on the crystal's structure and ground state.", "A real form can lie above another if it is made at high pressure or temperature. DFT can also misrank two forms, as r²SCAN puts rutile above anatase, and hcp Co above bcc.", "The gap of a halide in r²SCAN+rVV10 is typically 25 to 35% too narrow, by our tests."], "caution": "Some of these results are doubtful; see the notes after them.", "structure": {"cell": {"a": 8.831, "b": 7.013, "c": 12.403}, "sites": [["K", "4c", 0.0192, 0.25, 0.1785], ["K", "4c", 0.3845, 0.25, 0.9303], ["Zn", "4c", 0.2838, 0.25, 0.5747], ["Cl", "4c", 0.0362, 0.25, 0.9204], ["Cl", "4c", 0.1861, 0.25, 0.4052], ["Cl", "8d", 0.1775, 0.5062, 0.6538]], "relaxed_in": "r²SCAN+rVV10", "starting_structure": "a calculated one from the Materials Project"}, "values": {"filled_shells": {"K 3p": {"electrons_per_atom": 6.0, "centre_eV": -11.5, "lower_mark_eV": -11.7, "upper_mark_eV": -11.3}, "Zn 3d": {"electrons_per_atom": 10.0, "centre_eV": -4.85, "lower_mark_eV": -5.0, "upper_mark_eV": -3.4}, "Cl 3p": {"electrons_per_atom": 5.7, "centre_eV": -1.22, "lower_mark_eV": -3.1, "upper_mark_eV": -0.4}}, "shares_within_0.3_eV_of_the_valence_band_top_percent": {"Cl 3p": 94, "Zn 3d": 5, "the rest": 1}, "shares_within_0.3_eV_of_the_conduction_band_bottom_percent": {"Cl 3p": 8, "the rest": 92}, "shares_of_the_highest_filled_state_percent": {"Cl 3p": 94, "Zn 3d": 5, "the rest": 1}, "shares_of_the_lowest_empty_state_percent": {"Cl 3p": 6, "the rest": 94}}, "ground_state": {"method": "r²SCAN+rVV10", "program": "our DFT code", "energy_above_hull_meV_per_atom": 8, "magnetic_order": "none"}, "notes_on_the_results": {"notes": ["The highest energy at which K 3p holds most of the states is −11.21 eV, and the next band begins 6.20 eV above that.", "The rest of the states lies in shells that aren't named, such as most elements' outer s, or in no orbital, as between the atoms. At the conduction-band bottom it is so large that the named shells are a poor description. Most metals' empty p shells aren't projected on, so their neighbours' counts and shares take in part of that weight.", "The remaining notes are on the crystal's structure and ground state.", "The crystal lies 8 meV per atom above another structure of this formula, in space group Pna2_1."]}, "run_times": {"this_property": ["Our DFT code, r²SCAN+rVV10 single point with density of states (28 atoms, 36 k-points, 280-point k-mesh for the density of states): 73 s on 16 vCPUs (AMD EPYC)."]}}